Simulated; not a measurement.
{"formula": "TiO2", "space_group": "I4_1/amd", "property": "a dopant's or impurity's charge states, levels and formation energy", "of": {"defect": "H on O's site"}, "series": ["Guests on O's site in TiO2 (I4_1/amd)", "H on O's site in different crystals"], "results": {"r²SCAN": {"method": {"name": "r²SCAN supercell at one k-point, searched from several starting structures in PBEsol, corrected for its size, and set against HSE06's band edges, with the energies of the states that are stable or nearly so from a larger supercell of 144 atoms", "program": "VASP 6.6.1 for the supercells and the alignment of the band edges, and our DFT code for the host's permittivities, gap in HSE06 and competing phases, with our own scripts for the search, the relaxations and the size correction", "known_error": "As it's run here, 16 levels of single donors were 0.12 eV from measured ones on average, or 39% of their mean depth. It gave no value for 4 more, which may be the harder ones. The tests of the method as it's run here weren't blind: the calculation, and our rules for which values count, were refined after results on those cases had been seen, though nothing was fitted to them. With earlier builds and no larger supercell, a blind test missed our pass mark on 20 donors, whose depths were 0.15 eV from measured ones on average (75% of the mean depth). Formation energies were checked only for 8 interstitial 3d metals in Si, and were 0.43 eV (16%) from measured ones on average, and mostly too low.", "formation_energies": "They are VASP's, all lowered by 0.11 eV, which is our DFT code's difference from it on single points at a charge of +1, each with its own elements. That is because VASP's PAW files here are lighter."}, "values": {"host_band_gap_in_HSE06_eV": 3.63, "stable_charges": [1, 0], "further_charges_may_be_stable": true, "transition_levels": [{"charges": "+1/0", "rests_on": "a hydrogen-like model with r²SCAN's band mass", "above_valence_band_eV": 3.63, "below_conduction_band_eV": 0.0, "kind": "shallow donor"}], "formation_energy_with_fermi_level_at_valence_band_top_eV": {"+1": -2.46, "0": 1.17}, "formation_energy_with_fermi_level_in_mid_gap_eV": -0.64, "growth_for_these_energies": {"favours_the_defect": "most", "chemical_potentials_from_elements_at_0_K_eV": {"H": -0.71, "O": -3.99}, "in_equilibrium_with": ["H₂ gas at 1000 K and 1 bar", "solid Ti₅O₉"]}}, "bader_charges": {"method": "Bader's partition of r²SCAN's density in our DFT code, on VASP's structures and spins, in units of e. They are usually much smaller than formal charges.", "by_the_cell's_charge": {"+1": {"guest": -0.57, "atom_that_it_replaces": -1.19, "nearest_neighbours": [{"element": "Ti", "count": 3, "mean_charge": 2.32, "in_the_perfect_crystal": 2.37}, {"element": "O", "count": 2, "mean_charge": -1.19, "in_the_perfect_crystal": -1.19}]}}}, "second_code": {"method": "Our DFT code repeated the stable states in r²SCAN as single points on VASP's structures and spins, with its own PAW files and its own energies of the elements. It then searched each for a lower electronic state, with the spin free and the atoms held. The structures, the band edges, any change in a larger supercell and any hydrogen-like estimate are taken from the first calculation, so those aren't checked.", "formation_energy_from_the_elements_in_mid_gap": {"VASP_eV": 2.74, "dft_eV": 2.64, "difference_as_percent": -3.9}, "search_by_charge": {"+1": "It found no state more than 0.05 eV lower."}}}, "HSE06": {"method": {"name": "HSE06 supercell at one k-point, with the atoms relaxed from where r²SCAN left them after a search in PBEsol, and corrected for its size, with r²SCAN's changes of energy in a larger supercell of 144 atoms", "program": "Our DFT code, after the semilocal runs in VASP 6.6.1, with our own scripts for the search, the relaxations and the size correction", "known_error": "As it's run here, 19 levels of single donors were 0.10 eV from measured ones on average, or 32% of their mean depth. It gave no value for 1 more, which may be the harder ones. The tests of the method as it's run here weren't blind: the calculation, and our rules for which values count, were refined after results on those cases had been seen, though nothing was fitted to them. With an earlier build of VASP, no larger supercell and the atoms held, a blind test missed our pass mark on 20 donors, whose depths were 0.13 eV from measured ones on average (59% of the mean depth)."}, "values": {"host_band_gap_eV": 3.67, "stable_charges": [1, 0], "further_charges_may_be_stable": true, "transition_levels": [{"charges": "+1/0", "rests_on": "a hydrogen-like model with r²SCAN's band mass", "above_valence_band_eV": 3.67, "below_conduction_band_eV": 0.0, "kind": "shallow donor"}]}}, "DD-RSH-CAM": {"method": {"name": "DD-RSH-CAM supercell at one k-point, with the atoms relaxed from where r²SCAN left them after a search in PBEsol, and corrected for its size, with r²SCAN's changes of energy in a larger supercell of 144 atoms", "program": "Our DFT code, after the semilocal runs in VASP 6.6.1, with our own scripts for the search, the relaxations and the size correction", "known_error": "As it's run here, 20 levels of single donors were 0.15 eV from measured ones on average, or 50% of their mean depth, and mostly too deep. The tests of the method as it's run here weren't blind: the calculation, and our rules for which values count, were refined after results on those cases had been seen, though nothing was fitted to them. With an earlier build of VASP, no larger supercell and the atoms held, a blind test missed our pass mark on 17 donors, whose depths were 0.19 eV from measured ones on average (79% of the mean depth)."}, "values": {"host_band_gap_eV": 4.66, "stable_charges": [1, 0], "further_charges_may_be_stable": true, "transition_levels": [{"charges": "+1/0", "rests_on": "a hydrogen-like model with r²SCAN's band mass", "above_valence_band_eV": 4.66, "below_conduction_band_eV": 0.0, "kind": "shallow donor"}]}}}, "agreement": "The functionals r²SCAN, HSE06 and DD-RSH-CAM agree that this defect can turn positive (a donor level), and that it is stable at a charge of +1 and 0. A level counts here however deep it is, and needn't dope the crystal. Further charges may be stable in each. The one level that can be compared is (+1/0): r²SCAN, HSE06 and DD-RSH-CAM make it shallow by the same hydrogen-like model, and differ by under 1% of the gap. These results aren't independent: the hybrids start from r²SCAN's structures and spins, or from each other's, and try no other charge, and r²SCAN takes HSE06's band edges.", "formation_energy_from_the_elements_in_mid_gap": {"about": "The guest comes from its element at 0 K, and any atom that it replaces returns to its own, so no compound limits their chemical potentials. The Fermi level is in the middle of HSE06's gap, and each method has its own lowest charge there. The elements have r²SCAN's structures and magnetic orders in each method, but for weak moments and moves worth under 0.05 eV, and any change that r²SCAN found in a larger supercell is added in each. Unless it's noted otherwise, the r²SCAN and rev-vdW-DF2 values are VASP's, shifted by our DFT code's difference from it on single points in r²SCAN. The HSE06 value comes from the same code and supercells as its levels, with no dispersion forces. The rev-vdW-DF2 value comes from single points in VASP on r²SCAN's structures and spins, at each charge within 0.5 eV of the lowest in r²SCAN. HSE06's and rev-vdW-DF2's formation energies haven't been checked against measurements.", "r²SCAN": {"program": "VASP, shifted towards our DFT code", "charge": 1, "energy_eV": 2.64}, "HSE06": {"program": "our DFT code", "charge": 1, "energy_eV": 2.33, "by_charge_with_fermi_level_at_valence_band_top_eV": {"+1": 0.49}}, "rev-vdW-DF2": {"program": "VASP, shifted towards our DFT code", "charge": 1, "energy_eV": 2.63}, "agreement": {"on_the_sign": "they agree", "spread_eV": 0.31, "spread_as_percent_of_the_mean_size": 12}}, "explaining_quantities": {"about": "These are for the first supercell, and the charges that came out stable, except those whose energy is only an estimate. Each functional relaxes from the last one's structure, and stops once it's predicted to gain under 8 meV more (16 in r²SCAN, after its first step), so distances may be a few hundredths of an Å off its own minimum, or still the last one's. One k-point can split bonds that should be equal, by as much as 6% for a soft centre in a narrow gap, and so a splitting of that size doesn't show a real distortion. A guest's move off its site may be false too. Orbitals are Kohn–Sham ones at the supercell's one k-point, which misses the band edges, and count from that functional's own valence-band top with no correction for the cell's charge, so they aren't transition levels. The nearest atoms needn't all be bonded.", "host_band_edges_on_r²SCAN's_structure_with_the_mean_potentials_aligned": {"r²SCAN": {"valence_band_top_eV": 0.0, "conduction_band_bottom_eV": 2.51}, "HSE06": {"valence_band_top_eV": -0.63, "conduction_band_bottom_eV": 3.0}}, "host_static_permittivity_in_r²SCAN_principal_values": [27.2, 58.1, 58.1], "r²SCAN": {"moments_and_shares": "within VASP's atomic spheres", "nearest_atoms_of_the_replaced_atom_Å": {"Ti": [1.93, 1.93, 1.99]}, "by_charge": {"+1": {"no_atom_moved_in_this_functional": true, "nearest_atoms_Å": {"Ti": [2.03, 2.03, 2.07], "O": [2.38, 2.38]}, "guest_off_its_site_Å": 0.02, "largest_move_of_a_host_atom_Å": 0.1, "the_cell's_moment_μB": 0, "highest_filled_orbital": {"eV": -0.07, "percent_on_the_guest": 11}, "lowest_empty_orbital": {"eV": 2.95, "percent_on_the_guest": 0}}}}, "HSE06": {"moments_and_shares": "Hirshfeld's and Voronoi's, in our DFT code", "nearest_atoms_of_the_replaced_atom_Å": {"Ti": [1.94, 1.93, 1.98]}, "by_charge": {"+1": {"nearest_atoms_Å": {"Ti": [2.04, 2.06, 2.08], "O": [2.37, 2.38]}, "guest_off_its_site_Å": 0.03, "largest_move_of_a_host_atom_Å": 0.12, "the_cell's_moment_μB": 0, "highest_filled_orbital": {"eV": 0.11, "percent_on_the_guest": 31}, "lowest_empty_orbital": {"eV": 4.15, "percent_on_the_guest": 0}}}}, "DD-RSH-CAM": {"moments_and_shares": "Hirshfeld's and Voronoi's, in our DFT code", "nearest_atoms_of_the_replaced_atom_Å": {"Ti": [1.94, 1.94, 1.96]}, "by_charge": {"+1": {"nearest_atoms_Å": {"Ti": [2.05, 2.06, 2.11], "O": [2.39, 2.39]}, "guest_off_its_site_Å": 0.07, "largest_move_of_a_host_atom_Å": 0.14, "the_cell's_moment_μB": 0, "highest_filled_orbital": {"eV": 0.19, "percent_on_the_guest": 36}, "lowest_empty_orbital": {"eV": 5.13, "percent_on_the_guest": 0}}}}}, "structure": {"host": {"relaxed_in": "r²SCAN", "relaxed_by": "our DFT code", "origin_choice": 2, "cell": {"a": 3.778, "c": 9.58}, "sites": [["Ti", "4a", 0, 0.75, 0.125], ["O", "8e", 0, 0.25, 0.0823]], "starting_structure": "a measured one from the Crystallography Open Database"}, "defect_in_r²SCAN": {"supercell_vectors_Å": [[0.0, 0.0, 9.58], [-7.555, 7.555, 0.0], [-9.444, -1.889, 4.79]], "the_16_nearest_atoms_from_the_guest_by_charge_Å": {"+1": [["Ti", -0.02, 1.99, 0.41], ["Ti", -0.01, -1.99, 0.41], ["Ti", -0.01, 0.0, -2.07], ["O", -0.01, -1.83, -1.52], ["O", -0.03, 1.83, -1.52], ["O", 1.85, 1.8, 0.79], ["O", -1.88, -1.8, 0.79], ["O", 1.87, -1.82, 0.8], ["O", -1.89, 1.81, 0.79], ["O", -0.01, 1.88, 2.39], ["O", -0.01, -1.88, 2.39], ["O", 1.89, 0.0, -2.39], ["O", -1.91, 0.0, -2.39], ["O", 1.89, -0.01, 3.21], ["O", -1.91, 0.0, 3.21], ["O", 0.0, 3.79, 0.01]]}}}, "notes": {"on all the methods": ["Charges from +1 to −1 were calculated, in a supercell of 72 atoms whose images lie 9.6 Å apart. There, at one mean-value k-point, away from Γ, VASP relaxed 14 defect structures with PBEsol, and then, with r²SCAN, the best at each charge that the defect held. A relaxation stops, often at its first step in the second functional, once it is predicted to gain under 4 meV more in the first or 8 meV in the second (16 after its first step), and that gain is counted. One that runs out of steps may have up to 50 meV left. The size correction (after Kumagai and Oba) uses a static permittivity of 27 to 58 by axis. Of the structures in PBEsol, 4 began from random distortions, at a charge of +1. Where PBEsol left other forms near the best there, the lowest few were relaxed in r²SCAN too. That stage found no clearly lower state that is counted.", "At a charge of −1 the extra electrons spread widely from each of the search's usual starting structures that settled in PBEsol, whose conduction band lies too low. So four distorted starting structures were relaxed again at a k-point where that band lies 0.21 eV higher. None gave a settled structure with those electrons localised in the gap. A DX centre isn't ruled out.", "Only the nearest neighbours are listed, so longer bonds may be left out.", "Every value leaves out spin–orbit coupling, which in r²SCAN hardly changes the host's gap.", "The host was relaxed with its symmetry kept. On a coarser k-mesh that both codes took, VASP's gap with the supercell's PAW files differs from our DFT code's in HSE06 by −0.082 eV (−2.3%), and in DD-RSH-CAM by −0.095 eV (−2.1%). The conduction-band bottom is set by our DFT code's gap, so depths below it from VASP's cells would change by as much against VASP's own.", "DD-RSH-CAM's share of exact exchange comes from the electronic permittivity in r²SCAN, and wasn't made self-consistent. Fitted to the screening in the random-phase approximation on r²SCAN's bands, its inverse range is 1.39 Å⁻¹.", "The search can still miss a lower structure. In 91 settled defects of a random sample, twelve further random starting structures at each charge that they held lowered the least energy at some Fermi level by over 0.1 eV in 11, in r²SCAN's first supercell. The median of those falls was 0.4 eV (17% of the gap), and the largest 1.9 eV. Counting unstable charges too, 27 of 424 states fell by over 0.1 eV. This record's values include no such further random structures.", "To scale any error here, 0.1 eV is 2.8% of this crystal's gap in HSE06. The tests and other runs of ours that the methods' notes cite mostly used earlier builds of the programs."], "on r²SCAN": ["Aligned by the mean electrostatic potential, HSE06's valence-band top lies 0.63 eV below r²SCAN's, and its conduction-band bottom 0.49 eV above r²SCAN's, whose gap is 2.51 eV with the supercell's settings. Unless it is said below, a deep level stays put while those edges move, so its depth changes by that edge's shift.", "With r²SCAN, VASP also relaxed the states that are stable or nearly so in a larger supercell, of 144 atoms whose images lie 12.2 Å apart, and corrected them likewise. That changed their energies by +0.02 eV at +1. The results include those changes, while the structures are the first cell's. Any other charge takes the change of the nearest one that was repeated. Counting from the valence-band top, the first cell alone gave (+1/0) shallow, under 0.01 eV from the conduction-band bottom by a hydrogen-like model.", "The level (+1/0) is shallow: no deeper state of its electron was found by a search that began in PBEsol, and a hydrogen-like model with a calculated band mass of 0.63 free-electron masses binds it by under 0.01 eV.", "At a charge of +1, it has 3 Ti at 2.03 to 2.07 Å and 2 O at 2.38 Å, where O had 3 Ti at 1.93 to 1.99 Å and 2 O at 2.46 Å.", "H₂ and O₂ are taken as no richer than at 1000 K and 1 bar, and all else is at 0 K. With the Fermi level less than 2.46 eV above the valence-band top its energy is below zero, so it would form until it had pushed the Fermi level back.", "In such a compound of Ti, HSE06's gap may be too wide as well as too narrow, and the levels' depths err with it. The edges' error also passes into the formation energies of charged states, and of those with a shallow or localised carrier.", "The chemical potentials rest on energies at 0 K in r²SCAN, by our DFT code, of the elements, the host and any competing phases, each relaxed within its symmetry and searched for lower magnetic states in small cells. Those phases were picked from lists of known and predicted crystals by earlier calculations and learned potentials' estimates, so one may have been missed. Unmeasured cells that seem to be only the host with a little of the guest weren't counted."], "on HSE06": ["Our DFT code then relaxed the perfect cell and two of the defect's structures in HSE06, on the same lattice. The perfect cell's atoms moved by up to 0.01 Å, which gained 0.06 eV, and the defect's structures were given the same moves beforehand. The valence-band top and the gap of 3.67 eV are HSE06's by our DFT code for the crystal's own cell, whose atoms were relaxed likewise, but on a k-mesh and with its symmetry kept. That widened the gap by 0.04 eV.", "At each structure's end our DFT code searched for a lower electronic state, with the net spin free. The atoms were held in that search, so it can miss a state that is lower only once they have moved. For the states that count it found none more than 0.03 eV lower.", "With r²SCAN, VASP also relaxed the states that are stable or nearly so in a larger supercell, of 144 atoms whose images lie 12.2 Å apart, and corrected them likewise. That changed their energies by +0.02 eV at +1. HSE06 wasn't run in that cell, and its energies at those charges are given the same changes. Any other charge takes the change of the nearest one that was repeated.", "As the Fermi level rises through the gap, the defect's charge goes from +1 to 0. (+1/0) is shallow: no deeper state of its electron was found, and a hydrogen-like model with a calculated band mass of 0.63 free-electron masses binds it by under 0.01 eV. No negative state was found to be stable in the gap.", "Counting from the valence-band top, the study from r²SCAN's energies, in HSE06's gap of 3.63 eV on r²SCAN's structure, has (+1/0) shallow, under 0.01 eV from the conduction-band bottom by a hydrogen-like model.", "At a charge of +1, it has 3 Ti at 2.04 to 2.08 Å and 2 O at 2.37 Å, where O had 3 Ti at 1.94 to 1.97 Å and 2 O at 2.45 Å.", "In HSE06 some of the charge is in a band at a charge of 0, so that state is left out.", "The defect's own relaxation in HSE06 gained 0.01 eV at +1.", "These further numbers aren't settled. A state at a charge of 0 isn't counted, since some of the charge is in a band. If it is counted, then by HSE06's own states, at +1 and 0, (+1/0) lies 0.26 eV inside the conduction band. The energy of so spread an electron depends on the cell. At its one k-point, the perfect crystal's lowest empty level lies 0.46 eV above the conduction-band bottom, and the electron gains up to 0.16 eV by exchange with itself.", "A shallow level's depth isn't the hybrid's own, since the model takes the mass and permittivity that the study in r²SCAN used. In such a compound of Ti, HSE06's gap may be too wide as well as too narrow, and the levels' depths err with it."], "on DD-RSH-CAM": ["Our DFT code then relaxed the perfect cell and two of the defect's structures in DD-RSH-CAM, on the same lattice. The perfect cell's atoms moved by up to 0.03 Å, which gained 0.19 eV, and the defect's structures were given the same moves beforehand. The valence-band top and the gap of 4.66 eV are DD-RSH-CAM's by our DFT code for the crystal's own cell, whose atoms were relaxed likewise, but on a k-mesh and with its symmetry kept. That widened the gap by 0.09 eV. DD-RSH-CAM's share of exact exchange falls from 100% at short range to 17% at long range, which is the inverse of the crystal's electronic permittivity, and is half way between at 0.3 Å. Where a band edge is made of d levels whose shell isn't full, DD-RSH-CAM's gap can be far too wide: by 1 to 3 eV in the monoxides from MnO to NiO (Liu et al., 2020, J. Phys.: Condens. Matter 32, 015502). In our tests it is 0.7 eV too wide in TiO₂, whose shell is empty, and in LiCoO₂, whose cobalt has no moment, it is 6.5 eV where HSE06 gives 4.2.", "At each structure's end our DFT code searched for a lower electronic state, with the net spin free. The atoms were held in that search, so it can miss a state that is lower only once they have moved. For the states that count it found none more than 0.03 eV lower.", "With r²SCAN, VASP also relaxed the states that are stable or nearly so in a larger supercell, of 144 atoms whose images lie 12.2 Å apart, and corrected them likewise. That changed their energies by +0.02 eV at +1. DD-RSH-CAM wasn't run in that cell, and its energies at those charges are given the same changes. Any other charge takes the change of the nearest one that was repeated.", "As the Fermi level rises through the gap, the defect's charge goes from +1 to 0. (+1/0) is shallow: no deeper state of its electron was found, and a hydrogen-like model with a calculated band mass of 0.63 free-electron masses binds it by under 0.01 eV. No negative state was found to be stable in the gap.", "Counting from the valence-band top, the study from r²SCAN's energies, in HSE06's gap of 3.6 eV, has (+1/0) shallow, under 0.01 eV from the conduction-band bottom by a hydrogen-like model.", "At a charge of +1, it has 3 Ti at 2.05 to 2.11 Å and 2 O at 2.39 Å, where O had 3 Ti at 1.94 to 1.96 Å and 2 O at 2.43 Å.", "In DD-RSH-CAM some of the charge is in a band at a charge of 0, so that state is left out.", "The defect's own relaxation in DD-RSH-CAM gained 0.04 eV at +1.", "These further numbers aren't settled. A state at a charge of 0 isn't counted, since some of the charge is in a band. If it is counted, then by DD-RSH-CAM's own states, at +1 and 0, (+1/0) lies 0.04 eV inside the conduction band. The energy of so spread an electron depends on the cell. At its one k-point, the perfect crystal's lowest empty level lies 0.45 eV above the conduction-band bottom, and the electron gains up to 0.32 eV by exchange with itself.", "A shallow level's depth isn't the hybrid's own, since the model takes the mass and permittivity that the study in r²SCAN used."]}, "run_times": ["HSE06 single point, with a search for lower states, in our DFT code (72 atoms): 17 s on one H200.", "HSE06 relaxation, with a search for lower states, in our DFT code, 3 runs (72 atoms): 12 to 25 s each on one H200.", "HSE06 band edges of the host in our DFT code (6 atoms): 8 s on 16 vCPUs (AMD EPYC).", "HSE06 relaxation of the host's own cell in our DFT code (6 atoms): 70 s on 8 vCPUs (Intel Xeon).", "HSE06 band edges of the host in our DFT code (6 atoms): 18 s on 8 vCPUs (AMD EPYC).", "DD-RSH-CAM single point, with a search for lower states, in our DFT code (72 atoms): 22 s on one H200.", "DD-RSH-CAM relaxation, with a search for lower states, in our DFT code, 3 runs (72 atoms): 15 to 43 s each on one H200.", "DD-RSH-CAM band edges of the host in our DFT code (6 atoms): 13 s on 16 vCPUs (AMD EPYC).", "DD-RSH-CAM relaxation of the host's own cell in our DFT code (6 atoms): 35 s on 8 vCPUs (AMD EPYC).", "DD-RSH-CAM band edges of the host in our DFT code (6 atoms): 32 s on 8 vCPUs (AMD EPYC).", "HSE06 single point of a reference in our DFT code, 2 runs (2 atoms): 5 to 10 s each on 8 vCPUs (AMD EPYC).", "r²SCAN single point, with a search for lower states, in our DFT code, 2 runs (72 atoms): 30 to 47 s each on 8 vCPUs (AMD EPYC).", "r²SCAN single point of a reference in our DFT code, 2 runs (2 atoms): 4 to 9 s each on 8 vCPUs (AMD EPYC)."]}